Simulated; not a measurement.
{"material": "amorphous SiO₂/largely crystalline HfO₂ with an oxide layer of 75% Gd and 25% Ge", "family": "dipole layers between amorphous silica and largely crystalline hafnia", "design": {"dopant": "Ge", "codopant": "Gd", "share": 75}, "added_cations_1e14_per_cm2": {"Gd": 5.44, "Ge": 1.81}, "method": "Learned potentials made this structure. NEP89 quenched the two films, and PET-MAD relaxed them, and then, with every mass set to 25 u, melted the middle of the stack at 5000 K, held it at 3200 K for 4.5 ps, cooled it to 1400 K in 9 ps and then to 100 K, and relaxed it. r²SCAN in VASP at 420 eV (PAW, Γ point, dipole correction) then relaxed it for up to 12 steps, towards 0.12 eV/Å. Atoms tagged 0 stayed where the potentials put them, and those tagged 2 moved as one body. A threshold shift is the vacuum step of a blank, which is the same stack with a layer of HfO₂, less this stack's. The learned potential is poor for open 4f shells, so it melted Y in place of Gd, and only the DFT relaxation tells the two apart. There Gd is trivalent, with its 4f electrons held in the core, so their levels are left out of the gap. Our DFT code has no PAW file of Eu, Gd or Yb with 4f in the core, so VASP calculated these cells. The undoped ones are our DFT code's.", "check_against_measurements": "This method missed its check: for six elements, differences between mean shifts were 0.32 V off, where 0.25 was allowed and predicting no change gives 0.44. That supports a large change's direction, and not its size. The other quantities are unchecked. Measured with Gd alone, in other stacks: about −0.35 V from a cap of unknown dose, though +0.11 V without the gate's silicon overlayer (Caraveo-Frescas et al., Applied Physics Letters, 2012). No measured shift was compared for Ge.", "limits": "There is no silicon channel, gate metal or fixed charge, and the layer was put at the interface by hand. The potentials have no explicit long-range electrostatics. PET-MAD's energies favour large dipoles more than r²SCAN's do, so it probably exaggerates differences between layers. The slab's free faces can set its gap. The melt's height is fixed by an assumed volume for each oxide, which the added thickness mostly repeats.", "note": "This is one small glass. Its step scatters from glass to glass by 0.6 to 1.2 V, depending on the layer, so only the mean of many is a prediction. A state's shares are of its weight inside VASP's PAW spheres, and another division would give other shares.", "zero_of_the_shifts": "The blank only adds HfO₂ to HfO₂, which should shift nothing, yet its vacuum step lies 0.26 ± 0.05 V from that of the stack with no layer, for an unknown cause. So the zero of these shifts is unsure by about that much, and those from the blank were mostly more negative than the measured ones.", "threshold_shift_of_all_cells_V": {"mean": -0.382, "standard_error": 0.074, "cells": 127, "mean_from_the_stack_with_no_layer": -0.122}, "r2SCAN": {"vacuum_step_hafnia_less_silica_eV": -0.868, "slab_gap_eV": 3.577, "highest_filled_state_shares": {"O": 0.9, "Si": 0.0, "Hf": 0.08, "Gd": 0.02, "Ge": 0.0}, "lowest_empty_state_shares": {"O": 0.24, "Si": 0.0, "Hf": 0.56, "Gd": 0.01, "Ge": 0.19}, "threshold_shift_V": -0.159, "largest_force_left_eV_per_angstrom": 0.086, "dopants": {"Gd": {"effective_coordination_number": 4.38, "oxygen_bond_angstrom": 2.231, "share_of_its_oxygens_on_Si": 0.5, "share_of_its_oxygens_on_Hf": 0.45}, "Ge": {"effective_coordination_number": 4.73, "oxygen_bond_angstrom": 1.83, "share_of_its_oxygens_on_Si": 0.2, "share_of_its_oxygens_on_Hf": 0.7}}, "Si_O_Si_bridges": 41, "oxygens_on_one_Si": 13, "O_O_bonds": 0}, "structure_from_the_learned_potentials": {"cell_angstrom": [10.5, 10.5, 29.0], "elements": "O Si O Si O O O O O O Si O Si O O O O Si O Si O O O Si O O Si O O O O Si Si Si O O Si O Si O O O O O O O Si Si Si O Si O Si Si O Si O O O O Si O Si Si O O O O O O Si O O Hf O O O O O O O Hf O O Hf O O Hf Hf Hf Hf O O O O O Hf O O O O O Hf O Hf Hf Hf O Hf O Hf Hf O O O Hf O Hf Hf O O O O Hf O O O O O O Hf O O Hf O O Hf O O Hf Hf O O O O O Gd O O Gd O Gd Ge O O Gd O O O O Ge Gd O O Gd", "tags": "100011000101101101011011100110011111000111001110001001111000010000000100112112122211122211122211212112212121122112112112212212222112221121122211111111111111111111111", "positions_angstrom": [[1.05, 0.461, 10.261], [8.499, 0.38, 6.423], [6.005, 5.307, 8.015], [9.253, 5.872, 6.958], [8.27, 9.77, 11.524], [7.094, 3.816, 9.871], [2.183, 1.842, 8.204], [8.112, 10.235, 7.866], [0.698, 2.908, 6.284], [5.905, 9.082, 9.373], [9.8, 2.844, 7.131], [8.228, 6.132, 10.646], [0.972, 1.671, 9.283], [5.594, 0.103, 7.397], [3.647, 1.997, 14.294], [9.2, 1.522, 11.101], [1.512, 9.627, 7.873], [4.69, 8.516, 10.376], [10.091, 1.973, 8.467], [9.514, 6.61, 9.76], [6.916, 1.464, 12.459], [7.318, 10.379, 5.411], [6.9, 0.923, 9.824], [7.704, 4.668, 11.112], [10.23, 8.314, 13.687], [7.854, 5.862, 6.126], [1.434, 7.113, 6.109], [1.882, 9.737, 13.08], [3.118, 8.587, 9.74], [1.994, 0.681, 5.844], [9.397, 4.352, 7.497], [0.891, 9.328, 14.269], [10.089, 2.718, 11.68], [10.283, 1.756, 14.601], [10.324, 7.718, 10.559], [4.679, 9.341, 11.755], [5.011, 2.874, 6.208], [5.503, 6.865, 5.908], [4.252, 7.87, 5.916], [4.804, 6.854, 10.569], [4.591, 4.174, 9.963], [9.078, 3.977, 11.779], [9.069, 6.907, 8.222], [4.816, 9.271, 5.2], [10.48, 5.292, 9.682], [2.536, 5.454, 10.073], [7.088, 1.712, 14.08], [2.5, 8.381, 8.264], [2.096, 2.129, 6.6], [8.59, 2.023, 6.401], [4.018, 5.452, 10.842], [5.71, 4.23, 5.627], [5.738, 3.947, 8.892], [1.196, 4.769, 10.555], [6.076, 0.689, 14.831], [7.724, 0.726, 11.225], [0.86, 3.02, 10.474], [1.685, 7.072, 7.728], [0.053, 6.23, 5.99], [9.991, 10.393, 6.117], [1.025, 9.971, 6.342], [6.717, 4.857, 12.371], [6.66, 10.376, 8.579], [6.28, 5.552, 6.414], [3.852, 8.416, 7.383], [5.303, 1.534, 5.326], [3.381, 3.003, 6.174], [5.571, 2.79, 7.753], [1.128, 8.597, 5.514], [6.52, 3.197, 14.558], [5.718, 0.02, 5.774], [2.946, 6.941, 5.423], [8.081, 10.322, 20.207], [4.88, 5.655, 16.726], [6.399, 9.192, 21.98], [7.506, 8.78, 16.014], [8.579, 5.484, 14.442], [6.396, 3.946, 21.981], [1.146, 5.531, 20.116], [8.149, 3.62, 23.792], [8.149, 8.871, 23.793], [4.647, 5.06, 22.275], [4.648, 5.042, 20.186], [9.912, 0.893, 18.656], [9.9, 2.418, 19.756], [9.898, 9.194, 21.977], [1.155, 1.177, 23.74], [8.147, 10.308, 22.267], [6.388, 0.816, 19.451], [3.126, 1.661, 19.293], [9.748, 5.891, 19.368], [9.901, 1.219, 21.786], [4.649, 1.177, 23.739], [2.895, 3.947, 21.982], [3.183, 2.334, 17.431], [5.949, 5.935, 15.064], [4.649, 10.307, 22.268], [4.368, 7.842, 20.044], [1.146, 3.617, 23.8], [10.164, 6.212, 17.444], [5.824, 0.977, 17.458], [6.398, 6.47, 21.79], [2.897, 7.723, 23.372], [5.727, 3.855, 17.365], [2.897, 2.47, 23.367], [6.535, 7.564, 19.688], [9.898, 2.473, 23.368], [3.023, 5.452, 17.766], [2.8, 8.77, 16.899], [1.144, 8.87, 23.794], [1.148, 5.058, 22.274], [3.027, 6.16, 19.622], [3.871, 4.261, 15.585], [2.9, 1.224, 21.78], [7.628, 2.466, 19.48], [5.881, 9.59, 16.591], [4.644, 3.618, 23.796], [9.885, 9.568, 19.391], [4.635, 2.411, 16.099], [9.901, 3.942, 21.981], [8.141, 1.18, 23.737], [6.209, 6.144, 18.389], [1.154, 6.43, 23.744], [1.147, 10.31, 22.266], [6.301, 9.231, 18.609], [2.902, 6.473, 21.787], [2.896, 9.198, 21.985], [9.898, 6.469, 21.79], [8.15, 6.429, 23.745], [1.332, 9.848, 20.216], [6.284, 4.047, 19.309], [6.396, 1.22, 21.781], [4.649, 8.867, 23.793], [6.399, 7.721, 23.372], [9.99, 3.987, 18.585], [8.011, 5.087, 20.142], [9.898, 7.726, 23.369], [4.52, 7.755, 16.862], [4.407, 10.48, 20.195], [6.396, 2.472, 23.365], [8.15, 5.059, 22.272], [4.648, 6.427, 23.749], [3.966, 9.875, 15.633], [4.994, 2.435, 19.672], [1.419, 2.461, 19.814], [2.262, 7.874, 18.763], [9.413, 7.862, 16.199], [0.178, 0.191, 14.81], [1.43, 8.446, 15.508], [2.652, 3.978, 13.794], [8.621, 7.706, 19.511], [1.066, 4.448, 16.894], [3.08, 9.174, 19.798], [0.462, 2.748, 15.617], [8.66, 1.72, 14.461], [10.325, 6.05, 13.403], [1.063, 4.807, 12.146], [0.316, 2.266, 13.056], [2.989, 10.251, 18.262], [3.825, 5.025, 12.359], [6.96, 4.916, 14.126], [4.043, 10.475, 13.499], [1.179, 5.356, 14.856], [10.336, 8.998, 17.644], [10.423, 9.598, 11.478]]}, "structure_after_r2SCAN": {"cell_angstrom": [10.5, 10.5, 29.0], "elements": "O Si O Si O O O O O O Si O Si O O O O Si O Si O O O Si O O Si O O O O Si Si Si O O Si O Si O O O O O O O Si Si Si O Si O Si Si O Si O O O O Si O Si Si O O O O O O Si O O Hf O O O O O O O Hf O O Hf O O Hf Hf Hf Hf O O O O O Hf O O O O O Hf O Hf Hf Hf O Hf O Hf Hf O O O Hf O Hf Hf O O O O Hf O O O O O O Hf O O Hf O O Hf O O Hf Hf O O O O O Gd O O Gd O Gd Ge O O Gd O O O O Ge Gd O O Gd", "tags": "100011000101101101011011100110011111000111001110001001111000010000000100112112122211122211122211212112212121122112112112212212222112221121122211111111111111111111111", "positions_angstrom": [[1.064, 0.494, 10.268], [8.499, 0.38, 6.423], [6.005, 5.307, 8.015], [9.253, 5.872, 6.958], [8.123, 9.83, 11.464], [7.106, 3.808, 9.828], [2.183, 1.842, 8.204], [8.112, 10.235, 7.866], [0.698, 2.908, 6.284], [5.922, 9.071, 9.351], [9.8, 2.844, 7.131], [8.206, 6.133, 10.628], [0.975, 1.69, 9.281], [5.594, 0.103, 7.397], [3.497, 2.117, 14.16], [9.145, 1.548, 11.058], [1.512, 9.627, 7.873], [4.698, 8.502, 10.343], [10.091, 1.973, 8.467], [9.497, 6.593, 9.748], [6.814, 1.607, 12.347], [7.318, 10.379, 5.411], [6.834, 0.987, 9.762], [7.642, 4.679, 11.08], [9.982, 8.451, 13.567], [7.854, 5.862, 6.126], [1.434, 7.113, 6.109], [1.69, 9.773, 12.972], [3.115, 8.565, 9.732], [1.994, 0.681, 5.844], [9.397, 4.352, 7.497], [0.69, 9.398, 14.17], [10.03, 2.758, 11.626], [10.125, 1.833, 14.535], [10.298, 7.671, 10.597], [4.66, 9.356, 11.694], [5.011, 2.874, 6.208], [5.503, 6.865, 5.908], [4.252, 7.87, 5.916], [4.807, 6.842, 10.508], [4.594, 4.163, 9.964], [9.003, 4.001, 11.762], [9.069, 6.907, 8.222], [4.816, 9.271, 5.2], [10.457, 5.285, 9.602], [2.532, 5.437, 9.965], [6.933, 1.808, 13.978], [2.5, 8.381, 8.264], [2.096, 2.129, 6.6], [8.59, 2.023, 6.401], [3.992, 5.458, 10.794], [5.71, 4.23, 5.627], [5.738, 3.947, 8.892], [1.184, 4.79, 10.471], [5.92, 0.755, 14.671], [7.629, 0.806, 11.177], [0.827, 3.043, 10.442], [1.685, 7.072, 7.728], [0.053, 6.23, 5.99], [9.991, 10.393, 6.117], [1.025, 9.971, 6.342], [6.593, 4.881, 12.271], [6.66, 10.376, 8.579], [6.28, 5.552, 6.414], [3.852, 8.416, 7.383], [5.303, 1.534, 5.326], [3.381, 3.003, 6.174], [5.571, 2.79, 7.753], [1.128, 8.597, 5.514], [6.37, 3.286, 14.48], [5.718, 0.02, 5.774], [2.946, 6.941, 5.423], [7.727, 10.479, 19.957], [4.638, 5.821, 16.553], [6.031, 9.35, 21.71], [7.142, 8.833, 15.803], [8.37, 5.634, 14.339], [6.028, 4.103, 21.712], [0.813, 5.667, 19.844], [7.781, 3.777, 23.522], [7.781, 9.028, 23.523], [4.279, 5.217, 22.005], [4.278, 5.21, 19.944], [9.519, 1.048, 18.377], [9.527, 2.542, 19.512], [9.529, 9.351, 21.707], [0.787, 1.335, 23.47], [7.779, 10.466, 21.997], [6.044, 0.988, 19.229], [2.785, 1.815, 19.046], [9.391, 6.032, 19.166], [9.533, 1.376, 21.516], [4.281, 1.335, 23.469], [2.527, 4.104, 21.712], [2.897, 2.532, 17.224], [5.737, 6.062, 14.91], [4.281, 10.465, 21.998], [4.013, 8.017, 19.793], [0.778, 3.775, 23.53], [9.858, 6.355, 17.286], [5.516, 1.157, 17.244], [6.03, 6.627, 21.52], [2.529, 7.881, 23.102], [5.462, 4.019, 17.2], [2.529, 2.628, 23.097], [6.192, 7.754, 19.48], [9.53, 2.63, 23.098], [2.763, 5.674, 17.526], [2.569, 8.872, 16.71], [0.775, 9.028, 23.524], [0.78, 5.215, 22.004], [2.685, 6.345, 19.384], [3.682, 4.413, 15.423], [2.532, 1.381, 21.51], [7.279, 2.62, 19.273], [5.597, 9.74, 16.39], [4.276, 3.775, 23.526], [9.512, 9.724, 19.085], [4.414, 2.579, 15.971], [9.533, 4.1, 21.711], [7.773, 1.338, 23.467], [5.895, 6.31, 18.217], [0.786, 6.587, 23.474], [0.778, 10.467, 21.997], [5.958, 9.413, 18.394], [2.534, 6.631, 21.518], [2.528, 9.355, 21.715], [9.529, 6.627, 21.52], [7.782, 6.587, 23.475], [0.957, 10.02, 19.945], [5.945, 4.206, 19.141], [6.028, 1.377, 21.511], [4.281, 9.024, 23.523], [6.031, 7.879, 23.102], [9.579, 4.139, 18.396], [7.654, 5.235, 19.926], [9.53, 7.883, 23.099], [4.289, 7.899, 16.666], [4.054, 10.646, 19.949], [6.028, 2.63, 23.095], [7.782, 5.217, 22.002], [4.28, 6.584, 23.479], [3.708, 9.995, 15.446], [4.647, 2.594, 19.442], [1.054, 2.608, 19.499], [1.892, 8.043, 18.534], [9.038, 7.87, 15.905], [0.058, 0.283, 14.727], [1.223, 8.463, 15.36], [2.421, 4.051, 13.704], [8.257, 7.854, 19.284], [0.778, 4.579, 16.808], [2.716, 9.35, 19.559], [0.258, 2.838, 15.556], [8.512, 1.786, 14.338], [10.111, 6.162, 13.192], [0.969, 4.888, 12.037], [0.24, 2.341, 13.014], [2.668, 10.414, 18.008], [3.723, 5.066, 12.3], [6.766, 5.012, 14.036], [3.855, 10.581, 13.336], [0.89, 5.464, 14.717], [9.872, 9.141, 17.346], [10.297, 9.645, 11.407]]}, "run_times": ["melt and quench of 2 cells with the learned potential PET-MAD, 64 runs (165 atoms): 3,140 to 6,475 s each on 4 vCPUs (AMD EPYC, Intel Xeon).", "r²SCAN relaxation in VASP, 128 runs (165 atoms): 1,196 to 7,557 s each on 16 vCPUs (AMD EPYC, Intel Xeon).", "HSE06 single point in VASP, 4 runs (165 atoms): 1,632 to 2,377 s each on 16 vCPUs (AMD EPYC)."]}